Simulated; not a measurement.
{"formula": "Pd(IO3)2", "space_group": "Pbca", "property": "relaxed structure and ground state", "method": {"name": "PBE+D3", "program": "dft", "in_general": "The crystal is relaxed with density functional theory in a plane-wave PAW code, using PBE+D3, with spin. That is PBE, a GGA functional, with the D3(BJ) correction for dispersion forces. DFT starts from a learned potential's guess (PET-MAD or PET-OMat) where that lies near the starting structure, and from the starting structure too where the guess goes far. A few collinear magnetic orders are tried wherever a moment survives, and the relaxation keeps the starting symmetry unless such an order lowers it. All this is at 0 K, for perfectly ordered crystals, without zero-point energy, spin–orbit coupling or a Hubbard U."}, "values": {"volume_Å3_per_atom": 14.84, "density_g_per_cm3": 5.67, "formation_energy_eV_per_atom": -0.296, "band_gap_eV": 1.02, "least_direct_gap_eV": 1.14, "magnetic_order": "none"}, "structure": {"cell": {"a": 5.78, "b": 6.066, "c": 15.239}, "sites": [["Pd", "4a", 0, 0, 0], ["I", "8c", 0.0355, 0.0897, 0.3471], ["O", "8c", 0.1233, 0.6669, 0.6048], ["O", "8c", 0.1829, -0.0074, 0.4472], ["O", "8c", 0.2359, 0.7341, 0.2852]], "relaxed_in": "PBE+D3", "starting_structure": "a measured one from the Crystallography Open Database", "before_relaxation": {"space_group": "Pbca", "cell": {"a": 5.839, "b": 6.037, "c": 15.071}, "sites": [["Pd", "4a", 0, 0, 0], ["I", "8c", 0.0369, 0.0905, 0.3486], ["O", "8c", 0.1213, 0.6716, 0.6045], ["O", "8c", 0.1838, 0.0044, 0.448], ["O", "8c", 0.2449, 0.7341, 0.2859]]}}, "measured": ["Measured at an unlisted temperature: a = 5.839 Å, b = 6.037 Å and c = 15.071 Å (Sun et al., Inorganic Chemistry, 2010; COD 4316838). The relaxed volume is 0.6% larger. In the measured cell, the relaxed fractional coordinates put every atom within 0.08 Å of its measured place."], "notes_on_the_results": {"notes": ["Relaxed Pd(IO₃)₂: space group Pbca, 36 atoms in the primitive cell, 14.84 Å³ per atom, 5.67 g/cm³", "Neighbours: Pd has 4 O (2 at 2.00 and 2 at 2.02 Å) [PdO₄ square]. I has 3 O (2 at 1.84 and 1 at 1.89 Å) [IO₃ trigonal pyramid]. O1 has 1 I at 1.89 Å and 1 Pd at 2.02 Å (I–O–Pd 122°). O2 has 1 I at 1.84 Å and 1 Pd at 2.00 Å (I–O–Pd 138°). O3 has 1 I at 1.84 Å.", "The strongest bonds, judged by their lengths, form layers, and the shortest contact between those is I–O at 2.70 Å.", "Formation energy: −0.296 eV per atom, from fcc Pd (space group Fm-3m), solid I₂ (space group Cmce) and O₂ molecules.", "Magnetism: no moments survive from a start with parallel spins.", "Band gap (PBE+D3): 1.02 eV, indirect, from the zone-boundary point k = (0.5, 0.5, 0.5) to a point near k = (0, 0.2, 0). The least direct gap is 1.14 eV, at a point near k = (0, 0.16, 0). Here k is in the reciprocal axes of the conventional cell."]}, "run_times": {"this_calculation": ["The learned potential PET-MAD, first guess at the structure, which DFT may not use (36 atoms): 17 s on 4 vCPUs (Intel Xeon).", "PBE+D3 single point (36 atoms, 18 k-points, spin-polarised): 63 s on 4 vCPUs (Intel Xeon).", "PBE+D3 relaxation, 2 runs (36 atoms): 15 s (80 k-points, 2 steps) and 16 s (18 k-points, 11 steps) on 16 vCPUs (AMD EPYC).", "PBE+D3 single point with band energies, 2 runs (36 atoms, 18 k-points): 17 s (bands at 30 k-points) and 22 s (bands at 50 k-points) on 16 vCPUs (AMD EPYC).", "s-dftd3, D3 dispersion energies at several volumes (36 atoms): 1 s on 4 vCPUs (AMD EPYC).", "Together these used 24 vCPU-minutes."]}}